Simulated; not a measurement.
{"formula": "Na2NiIrO4", "space_group": "P2/m", "property": "magnetic ground state among collinear orders", "method": {"name": "r²SCAN+U (U = 2.4 eV on Ni)", "program": "dft", "known_error": "On oxides and halides with a U in our tests, it told rightly whether a magnet has a net moment or is an antiferromagnet in 158 of 184, missed measured ordered moments by 0.3 μB on average, and gave an order to 10 of 11 that really have none. Its competing phases and elements may have used any of our builds. Put on one zero, their energies agreed within 0.13 meV per atom in nine of ten, but about one magnetic run in fifty ended in another state."}, "notes": ["The moments are spins alone, and a site's is that within a sphere whose radius is about 0.4 of its atom's shortest bond. That holds only a third to three quarters of a 4d or 5d ion's spin.", "A label such as O1 counts that element's sites, in the structure's order.", "The values with spin–orbit coupling rest on a further run, with no atom moved and the spins started along c. All the others leave it out.", "The magnetic orders were compared without spin–orbit coupling, which is strong on Ir, and can change which is lowest."], "caution": "Some of these results are doubtful; see the notes after them.", "structure": {"cell": {"a": 5.324, "b": 3.122, "c": 5.458, "beta": 109.41}, "sites": [["Na", "1a", 0, 0, 0], ["Na", "1e", 0.5, 0.5, 0], ["Ni", "1f", 0, 0.5, 0.5], ["Ir", "1g", 0.5, 0, 0.5], ["O", "2m", 0.2423, 0, 0.6981], ["O", "2n", 0.276, 0.5, 0.2977]], "relaxed_in": "r²SCAN+U (U = 2.4 eV on Ni)", "starting_structure": "a calculated one, made by putting other elements into a structure from the Materials Project or the Crystallography Open Database and relaxing it with the learned potential PET-OMat"}, "values": {"magnetic_order": "antiferromagnetic", "kind_of_order_is_decided_in_this_method": true, "net_moment_μB_per_formula_unit": 0.0, "site_moments_μB": {"Ni": [1.64, -1.64], "Ir": [0.4, -0.4], "O1": [0.06, -0.06]}, "with_spin_orbit": {"sizes_of_spin_moments_μB": {"Ni": 1.64, "Ir": 0.35}}, "without_it_on_the_same_k_points": {"sizes_of_spin_moments_μB": {"Ni": 1.64, "Ir": 0.4}}, "list_of_orders": [{"order": "Ir opposed to Ni (spins opposed in all of the Ir–Ni pairs at 3.07 Å, none of the Ni–Ni pairs at 5.49 Å and none of the Ir–Ir pairs at 5.49 Å)", "energy_meV_per_magnetic_atom": -21}, {"order": "spins opposed in all of the Ir–Ni pairs at 3.07 Å, half of the Ni–Ni pairs at 5.49 Å and half of the Ir–Ir pairs at 5.49 Å", "energy_meV_per_magnetic_atom": -19.1}, {"order": "spins opposed in all of the Ir–Ni pairs at 3.07 Å, all of the Ni–Ni pairs at 5.49 Å and all of the Ir–Ir pairs at 5.49 Å", "energy_meV_per_magnetic_atom": -18.4}, {"order": "the ground state's order (spins opposed in half of the Ir–Ni pairs at 3.07 Å, all of the Ni–Ni pairs at 5.49 Å and none of the Ir–Ir pairs at 5.49 Å)", "energy_meV_per_magnetic_atom": -15.0}, {"order": "parallel spins", "energy_meV_per_magnetic_atom": 0}]}, "ground_state": {"method": "r²SCAN+U", "program": "dft", "energy_above_hull_meV_per_atom": 3}, "notes_on_the_results": {"notes": ["By their coarse meshes of k-points, the list's energies can be several meV off.", "Spins are opposed in half of the Ir–Ni pairs at 3.09 Å and in all of the Ir–Ir pairs at 3.12 Å.", "This is the lowest state found from 15 collinear starts. The list's distances and energies, per Ni or Ir atom, are from rougher runs with fewer k-points, on the structure relaxed from parallel spins. With the two compared states relaxed and with the full k-points, this state lies 33 meV per Ni or Ir atom below parallel spins. The order that is lowest in the list ends 7.4 meV per Ni or Ir atom above this one. The list leaves out further states, from −14.7 up.", "In its magnetic order, a distortion shifts atoms by up to 0.05 Å, which is averaged out in the structure that is given. Before that averaging, Ni has 6 O (2 at 2.04, 2 at 2.11 and 2 at 2.12 Å); Ir has 6 O (2 at 2.01, 2 at 2.03 and 2 at 2.07 Å).", "The electrons with a U may settle in several states, and this is the lowest that a search found in this cell.", "The ground state's band edges weren't searched for again with spin–orbit coupling, so its gap with that may be too wide.", "The crystal has moments on Ir, which has no U, and in our tests on such compounds so narrow a gap in r²SCAN+U was typically a seventh of HSE06's."]}}